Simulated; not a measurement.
{"formula": "Ba2Ca3Al5Sn", "space_group": "P-6m2", "property": "electric field gradients and quadrupole couplings", "method": {"name": "r²SCAN", "program": "dft", "known_error": "In our tests on 74 crystals, 83 quadrupole couplings of various elements lay typically 10% from the measured ones, and within 25% four times in five, though small ones can be far off."}, "notes": ["The gradients are for atoms at rest. Vzz is the tensor's principal value of largest size. A coupling is the size of eQVzz/h, for the isotope's tabulated quadrupole moment Q (Stone, IAEA, INDC(NDS)-0833, 2021). A site's number counts its element's sites in the structure's order.", "Spin–orbit coupling is left out, which can move the gradients at and beside Sn. In our tests it moved some heavy elements' by next to nothing, and Bi's in Bi₂Se₃ by over half."], "structure": {"cell": {"a": 5.752, "c": 10.769}, "sites": [["Ba", "2g", 0, 0, 0.1928], ["Ca", "1c", "1/3", "2/3", 0], ["Ca", "2i", "2/3", "1/3", 0.3364], ["Al", "2h", "1/3", "2/3", 0.3086], ["Al", "3k", 0.1604, 0.8396, 0.5], ["Sn", "1e", "2/3", "1/3", 0]], "relaxed_in": "r²SCAN", "starting_structure": "a calculated one from the Open Quantum Materials Database"}, "values": {"sites": {"Ba": {"Vzz_1e21_V_per_m2": -0.31, "asymmetry": 0.0, "isotope": "137Ba", "quadrupole_coupling_size_MHz": 1.77, "highest_NQR_line_MHz": 0.885}, "Ca1": {"Vzz_1e21_V_per_m2": -0.81, "asymmetry": 0.0, "isotope": "43Ca", "quadrupole_coupling_size_MHz": 0.797, "highest_NQR_line_MHz": 0.171}, "Ca2": {"Vzz_1e21_V_per_m2": 1.13, "asymmetry": 0.0, "isotope": "43Ca", "quadrupole_coupling_size_MHz": 1.11, "highest_NQR_line_MHz": 0.239}, "Al1": {"Vzz_1e21_V_per_m2": -0.92, "asymmetry": 0.0, "Vzz_axis": "along c", "isotope": "27Al", "quadrupole_coupling_size_MHz": 3.24, "highest_NQR_line_MHz": 0.973}, "Al2": {"Vzz_1e21_V_per_m2": -0.96, "asymmetry": 0.12, "Vzz_axis": "along c", "isotope": "27Al", "quadrupole_coupling_size_MHz": 3.41, "highest_NQR_line_MHz": 1.02}, "Sn": {"Vzz_1e21_V_per_m2": 9.15, "asymmetry": 0.0}}}, "ground_state": {"method": "r²SCAN", "program": "dft", "energy_above_hull_meV_per_atom": 25, "magnetic_order": "none"}, "notes_on_the_results": {"notes": ["By Löwdin's projections, Al1's p orbital along the axis of Vzz holds 0.84 electrons, and the two across it 0.78 each on average; Al2's p orbital along the axis of Vzz holds 0.80 electrons, and the two across it 0.75 each on average. These counts move charge from anions to cations, so they compare only between sites with like neighbours, and to about 0.03 electron. In our tests an imbalance of under 0.2 electron followed the gradient poorly.", "At Ba, Ca1, Ca2 and Sn, a coarser mesh of k-points may change the gradient by up to a quarter, or by 0.04 × 10²¹ V/m² where it is small."]}, "run_times": {"this_property": ["r²SCAN single point with electric field gradients (11 atoms, 726 k-points): 11 s on 16 vCPUs (AMD EPYC).", "r²SCAN single point with electric field gradients (11 atoms, 405 k-points): 22 s on 4 vCPUs (AMD EPYC).", "r²SCAN single point (11 atoms, 405 k-points): 20 s on 4 vCPUs (AMD EPYC).", "Together these used 5.7 vCPU-minutes."]}}